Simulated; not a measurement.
{"formula": "RbBa2PuI8", "space_group": "P2/m", "property": "electric field gradients and quadrupole couplings", "method": {"name": "r²SCAN+U (U = 1 eV on Pu)", "program": "dft", "known_error": "In our tests on 74 crystals, none a known magnet or with a U, 83 quadrupole couplings lay typically 10% from the measured ones, but small ones can be far off, and in four salts with nearly degenerate d orbitals Fe's Mössbauer splittings were mostly 1.6 to 3 times too large."}, "notes": ["The gradients are for atoms at rest. Vzz is the tensor's principal value of largest size. A coupling is the size of eQVzz/h, for the isotope's tabulated quadrupole moment Q (Stone, IAEA, INDC(NDS)-0833, 2021). A site's number counts its element's sites in the structure's order.", "Spin–orbit coupling is left out, which can move the gradients at and beside Pu and I. In our tests it moved some heavy elements' by next to nothing, and Bi's in Bi₂Se₃ by over half.", "The gradients are those of the magnetic state, whose order, uneven filling of the orbitals or slight distortion can give a site a gradient or an asymmetry that the structure's symmetry forbids. Where it makes a site's atoms differ, the largest is given. An NQR line leaves out the hyperfine field of that order, which would split it.", "The remaining notes are on the crystal's structure and ground state.", "r²SCAN+U can choose the wrong magnetic order, or give one to a crystal that really has none."], "caution": "Some of these results are doubtful; see the notes after them.", "structure": {"cell": {"a": 7.657, "b": 10.433, "c": 7.927, "beta": 90.1}, "sites": [["Rb", "1a", 0, 0, 0], ["Ba", "2l", 0.5, 0.2511, 0.5], ["Pu", "1b", 0, 0.5, 0], ["I", "2m", 0.2532, 0, 0.3725], ["I", "2n", 0.2361, 0.5, 0.3317], ["I", "4o", 0.2402, 0.2875, 0.8563]], "relaxed_in": "r²SCAN+U (U = 1 eV on Pu)", "starting_structure": "a calculated one from the Alexandria database"}, "values": {"sites": {"Rb": {"Vzz_1e21_V_per_m2": 2.48, "asymmetry": 0.84, "isotope": "87Rb", "quadrupole_coupling_size_MHz": 8.01, "highest_NQR_line_MHz": 4.45}, "Ba": {"Vzz_1e21_V_per_m2": 3.02, "asymmetry": 0.93, "isotope": "137Ba", "quadrupole_coupling_size_MHz": 17.3, "highest_NQR_line_MHz": 9.78}, "Pu": {"Vzz_1e21_V_per_m2": null}, "I1": {"Vzz_1e21_V_per_m2": -6.79, "asymmetry": 0.88, "Vzz_axis": "at 78° to its shortest bond (to Ba)", "isotope": "127I", "quadrupole_coupling_size_MHz": 113, "highest_NQR_line_MHz": 30.5}, "I2": {"Vzz_1e21_V_per_m2": 16.5, "asymmetry": 0.82, "Vzz_axis": "towards a neighbouring Pu", "isotope": "127I", "quadrupole_coupling_size_MHz": 275, "highest_NQR_line_MHz": 74.9}, "I3": {"Vzz_1e21_V_per_m2": 17.5, "asymmetry": 0.51, "Vzz_axis": "towards a neighbouring Pu", "isotope": "127I", "quadrupole_coupling_size_MHz": 292, "highest_NQR_line_MHz": 83.6}}}, "ground_state": {"method": "r²SCAN+U", "program": "dft", "energy_above_hull_meV_per_atom": 63, "magnetic_order": "ferromagnetic", "kind_of_order_is_decided_in_this_method": false}, "notes_on_the_results": {"notes": ["In 10²¹ V/m², Vzz comes out as +15.3 (asymmetry 0.51) at Pu. That isn't given as a value, since the f shell may be partly filled, and this calculation can't be relied on for which of its orbitals are filled.", "By Löwdin's projections, I1's p orbital along the axis of Vzz holds 1.88 electrons, and the two across it 1.81 each on average; I2's p orbital along the axis of Vzz holds 1.71 electrons, and the two across it 1.82 each on average; I3's p orbital along the axis of Vzz holds 1.70 electrons, and the two across it 1.84 each on average. These counts move charge from anions to cations, so they compare only between sites with like neighbours, and to about 0.03 electron. In our tests an imbalance of under 0.2 electron followed the gradient poorly.", "Where the asymmetry is near 1, Vzz's sign and axis say little.", "The remaining notes are on the crystal's structure and ground state.", "The ground state's moments on plutonium are the spins alone, without the orbital moments that spin–orbit coupling brings. The real moments on plutonium, and their order, may be quite different, or they may vanish.", "The magnetic order is undecided, since the lowest states are too close to rank with confidence. The spins lie 7.7 Å or more apart and hardly couple, so they would be paramagnetic at all but the lowest temperatures.", "The gap depends on the order: in r²SCAN+U and on the same k-points, another state, with opposed spins and no net moment, has a gap that is 0.08 eV wider.", "The electrons with a U may settle in several states, and this is the lowest that a search found in this cell."]}, "run_times": {"this_property": ["r²SCAN+U single point with electric field gradients (12 atoms, 64 k-points, spin-polarised): 60 s on 16 vCPUs (AMD EPYC).", "r²SCAN+U single point (12 atoms, 64 k-points, spin-polarised): 57 s on 16 vCPUs (AMD EPYC).", "Together these used 31 vCPU-minutes."]}}